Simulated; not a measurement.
{"formula": "BaSrCu2", "space_group": "P6_3mc", "property": "electric field gradients and quadrupole couplings", "method": {"name": "r²SCAN+rVV10", "program": "dft", "known_error": "In our tests on 74 crystals, 83 quadrupole couplings of various elements lay typically 10% from the measured ones, and within 25% four times in five, though small ones can be far off."}, "notes": ["The gradients are for atoms at rest. Vzz is the tensor's principal value of largest size. A coupling is the size of eQVzz/h, for the isotope's tabulated quadrupole moment Q (Stone, IAEA, INDC(NDS)-0833, 2021). A site's number counts its element's sites in the structure's order."], "caution": "Some of these results are doubtful; see the notes after them.", "structure": {"cell": {"a": 4.334, "c": 16.016}, "sites": [["Ba", "2b", "1/3", "2/3", 0], ["Sr", "2b", "1/3", "2/3", 0.2547], ["Cu", "2a", 0, 0, 0.1328], ["Cu", "2b", "1/3", "2/3", 0.6329]], "relaxed_in": "r²SCAN+rVV10", "starting_structure": "a calculated one from the Open Quantum Materials Database"}, "values": {"sites": {"Ba": {"Vzz_1e21_V_per_m2": -6.37, "asymmetry": 0.0, "isotope": "137Ba", "quadrupole_coupling_size_MHz": 36.4, "highest_NQR_line_MHz": 18.2}, "Sr": {"Vzz_1e21_V_per_m2": -0.43, "asymmetry": 0.0, "isotope": "87Sr", "quadrupole_coupling_size_MHz": 3.16, "highest_NQR_line_MHz": 0.527}, "Cu1": {"Vzz_1e21_V_per_m2": 4.94, "asymmetry": 0.0, "Vzz_axis": "along c", "isotope": "63Cu", "quadrupole_coupling_size_MHz": 26.3, "highest_NQR_line_MHz": 13.1}, "Cu2": {"Vzz_1e21_V_per_m2": 4.96, "asymmetry": 0.0, "Vzz_axis": "along c", "isotope": "63Cu", "quadrupole_coupling_size_MHz": 26.4, "highest_NQR_line_MHz": 13.2}}}, "ground_state": {"method": "r²SCAN+rVV10", "program": "dft", "energy_above_hull_meV_per_atom": 5, "magnetic_order": "none"}, "notes_on_the_results": {"notes": ["By Löwdin's projections, Cu1's d orbitals hold 9.78 electrons, and dxy + dx²−y² − (dxz + dyz)/2 − dz² is 0.00, with z along the axis of Vzz; Cu2's d orbitals hold 9.78 electrons, and dxy + dx²−y² − (dxz + dyz)/2 − dz² is 0.00, with z along the axis of Vzz. These counts move charge from anions to cations, so they compare only between sites with like neighbours, and to about 0.03 electron. A positive imbalance makes Vzz more positive, but uneven p orbitals, which aren't counted, often outweigh it.", "At Ba and Sr, a coarser mesh of k-points may change the gradient by up to a quarter, or by 0.04 × 10²¹ V/m² where it is small."]}, "run_times": {"this_property": ["r²SCAN+rVV10 single point with electric field gradients, 2 runs (8 atoms): 21 s (900 k-points) and 23 s (1,805 k-points) on 16 vCPUs (AMD EPYC).", "r²SCAN+rVV10 single point (8 atoms, 576 k-points): 56 s on 4 vCPUs (AMD EPYC).", "Together these used 15 vCPU-minutes."]}}